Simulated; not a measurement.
{"reaction": "[Si(C₂O₄)(OH)₄]²⁻ + C₂H₂O₄ ⇌ [Si(C₂O₄)₂(OH)₂]²⁻ + 2 H₂O", "what": "Exchange of hydroxide, oxide or water for C₂H₂O₄, to give Si(IV) with 2 × oxalate, at a net charge of −2", "ligand": {"name": "oxalate", "as_a_neutral_molecule": "C₂H₂O₄", "SMILES_without_its_movable_protons,_and_with_its_donors_numbered": "[O-:1]C(=[O:2])C([O-:3])=[O:4]"}, "about": "An equilibrium in water at 25 °C and infinite dilution, of the sort that decides what wet etches, cleans and polishes dissolve and keep in solution. A complex here has one central atom, and is given in its lowest form found, with whatever number of bound waters that has. Ions and ligands are crossed to fill series, so many of these species would really precipitate, polymerise or react further, or form too slowly to be seen, and none of that is considered.", "series": ["Exchange of hydroxide, oxide or water for C₂H₂O₄, to give M(IV) with 2 × oxalate, at a net charge of −2", "Exchange of hydroxide, oxide or water for L, with a charge of 0, to give Si(IV) with 2 × L, at a net charge of −2", "Exchange of hydroxide, oxide or water for C₂H₂O₄, to give Si(IV) with n × oxalate, at a net charge of −2", "Exchange of hydroxide, oxide or water for C₂H₂O₄, to give Si(IV) with 2 × oxalate, at a net charge of q"], "method": {"solvent": "There are two models of the water, both inside a continuum. The fuller one gives each solute 12 explicit outer waters, beyond any that are bound to its centre. The other has no outer waters. The continuum has no hydrogen bonds, and hydrates small or highly charged ions too weakly, so without outer waters a reaction that neutralises charge is often too favourable by many powers of ten.", "structures": "The learned potential OrbMol-v2, with a cheap continuum and corrections from DFT, searched the number of bound waters, the donors, the protons' places, the shape and the conformation. The lowest forms were then relaxed in B3LYP-D4 by PySCF, in C-PCM water with SMD's radii, with def2-SVP on H to F, def2-TZVP on heavier atoms (less the main groups' f functions), and diffuse functions on N, chalcogens and halogens. They were ranked by their free energy in ωB97M-V, the main method, less 8 kJ/mol for each bound water, which is our estimate of its gain from outer waters. The lowest was given outer waters, as were any close second and any likely form with one or two more bound waters, which may last only among outer ones. The lowest of those was then taken, by that method and the potential's vibrations, or by DFT's own where those were in doubt. It's used in every method. The model with no outer waters uses the form from which that cluster was begun, which needn't be its own lowest. Except under its clusters, a species is described below as it is with no outer waters.", "outer_waters": "The learned potential searched about 250 arrangements of the outer waters on that form, and B3LYP-D4 relaxed the whole of the likeliest cluster in which the solute keeps its protons and ligands. Its vibrations are from one-sided differences of DFT's forces, less the potential's estimate of their anharmonic error. A solute X has the chemical potential of X(H₂O)₁₂, less that of (H₂O)₁₂ at a twelfth of the liquid's concentration. One minimum so stands for the liquid's many arrangements. Bound waters may come off as it relaxes, which leaves more than 12 outer ones, and those further ones are subtracted at water's own chemical potential. The solute's conformation isn't searched again among the waters, so it may keep an inner hydrogen bond that they would really open. A free ligand, or an ion with only water's ligands, usually has the mean of two or three independent searches. Any CCSD(T) value with outer waters is ωB97M-V's, plus what CCSD(T) changes in the reaction without them, in which each proton is for this counted as H₃O⁺ less H₂O. There is none if a species has another form among the waters.", "free_energies": "All methods share the terms for nuclear motion: a rigid rotor with B3LYP-D4's unscaled harmonic vibrations, from differences of its forces, with Grimme's free-rotor entropy for modes under about 100 cm⁻¹. Small imaginary wavenumbers, which waters' nearly free turns often give, count as real. The terms include the spin's multiplicity and the symmetry number, which for a complex and its clusters is that of its donors on the nearest ideal polyhedron, halved if it's chiral and its ligand isn't. A linear complex has the whole molecule's, if that is larger. Other forms, conformers and orbital degeneracy aren't counted. Solutes are at 1 mol/L, and water is the pure liquid.", "energies": "Final energies are single points by PySCF, in the def2-TZVPD basis with density fitting, in SMD's continuum of water at 25 °C, with SMD18's radii for Br and I and at least 2 Å for each metal. Elements past Kr have def2's scalar-relativistic core potentials, and there is no other relativity, no spin–orbit coupling and no counterpoise correction. The second continuum is C-PCM, with 1.2 times the van der Waals radii (1.32 Å for H, and at least 2.4 Å for metals) and no surface tensions. The values in a vacuum are on the same structures. There most ions with two or more negative charges don't bind their last electrons, which only the basis holds in. CCSD(T) is a composite estimate of its basis limit in a vacuum, with ωB97M-V's solvation energy added: Hartree–Fock in quadruple zeta, MP2's correlation extrapolated from triple and quadruple zeta (both by PySCF), and Psi4's DLPNO-CCSD(T) less its local MP2 in triple zeta, with its normal cut-offs, but for a tight one on pairs and looser ones on triples. The bases are jun-cc-pV(n+d)Z for H, B to F and Al to Cl, cc-pwCVnZ for the d block, and aug-cc-pwCVnZ less its highest diffuse shell for the heavier p block, with core potentials from Cu on. The d block's outer cores and the heavier p block's d shells are correlated, and other cores are frozen. On 14 small reactions of ours, the local approximation was 0.014 eV (0.6% of their mean size) from canonical CCSD(T) on average, and at most 0.04 eV (3%), and bound every complex a little too weakly.", "water": "With outer waters, a water molecule's chemical potential is the step from (H₂O)₁₂ to (H₂O)₁₃, by the means of about 16 searches of each. Without them, it's that of one molecule in the continuum, at 55.34 mol/L.", "properties": "Charges, spins and Wiberg's bond orders are of ωB97M-V's orbitals in SMD, in intrinsic atomic orbitals that are built on the free atoms' Hartree–Fock orbitals. The frontier levels are that calculation's too, where the lowest empty one is often a diffuse state, and the dipole is about the centre of mass.", "tests": "Of 464 species that were searched again with twice the starts, 13 came out over 14 kJ/mol lower with outer waters, which is 2.5 powers of ten in a constant, and 13 as much higher. The largest fall was 25 kJ/mol. Of 925 searches of outer waters on ions that had several, 1 ended over 25 kJ/mol above their middle one, or the lower of two. Such a stray is left out, but wouldn't be noticed in a complex with a ligand, which nearly always has only one. In 189 reactions with no outer waters, ωB97M-V/def2-QZVPPD was 2.9 kJ/mol from the main method on average (4.2% of their free energies' mean size). In 189 reactions with no outer waters, ωB97M-V by Psi4 was 0.9 kJ/mol from the main method on average (1.3% of their free energies' mean size).", "runs": "The runs below include those on rival forms, whose warnings needn't apply to the forms that are used."}, "results": [{"model": "with 12 outer waters", "equation": "[Si(C₂O₄)(OH)₄]²⁻ + C₂H₂O₄ ⇌ [Si(C₂O₄)₂(OH)₂]²⁻ + 2 H₂O", "known_error": "We found too few measured constants of this sort to check it. As a rough guide, this is the check of our binding constants. Against 553 binding constants that were measured, or follow from measured constants, ωB97M-V's values with 12 outer waters were 2.5 powers of ten off on average (50% of their mean size), with a mean error of +1.8.", "scatter": "Independent searches of one solute's outer waters scatter by about 6 kJ/mol, which here is a standard deviation of about 1.5 in the value.", "log₁₀ K of exchange": {"ωB97M-V": 12.0, "PBE0-D3(BJ)": 13.1, "r²SCAN-D4": 10.3, "CCSD(T)": 12.7}, "agreement": "The 4 methods agree in sign, and span 2.8, or 23% of ωB97M-V's value. They share the structures and the model of the water, whose errors aren't in that spread."}, {"model": "with no outer waters", "equation": "[Si(C₂O₄)(OH)₄]²⁻ + C₂H₂O₄ ⇌ [Si(C₂O₄)₂(OH)₂]²⁻ + 2 H₂O", "known_error": "We found too few measured constants of this sort to check it. As a rough guide, this is the check of our binding constants. Against 553 binding constants that were measured, or follow from measured constants, ωB97M-V's values with no outer waters were 9.3 powers of ten off on average (185% of their mean size), with a mean error of +9.3.", "log₁₀ K of exchange": {"ωB97M-V": 18.6, "PBE0-D3(BJ)": 19.2, "r²SCAN-D4": 18.3, "LC-ωPBE-D3(BJ)": 19.8, "CCSD(T)": 19.3}, "agreement": "The 5 methods agree in sign, and span 1.5, or 8% of ωB97M-V's value. They share the structures and the model of the water, whose errors aren't in that spread.", "in_another_continuum": {"ωB97M-V in C-PCM": 21.1}}], "free_energy's_parts_kJ_per_mol": {"ωB97M-V energy in a vacuum": -191.4, "ωB97M-V SMD solvation": 94.7, "B3LYP-D4 nuclear motion, with spin and symmetry": -9.5, "total with no outer waters": -106.3, "ωB97M-V change to the model with outer waters": 37.7, "total with 12 outer waters": -68.5}, "species": [{"species": "[Si(C₂O₄)(OH)₄]²⁻", "spin": "singlet", "coordination_number": 6, "shape": "octahedral", "opposite_each_other": ["OH and OH", "OH and carboxyl O of C₂O₄", "OH and carboxyl O of C₂O₄"], "bonds_to_the_centre": [{"donor": "carboxyl O of C₂O₄", "B3LYP-D4_lengths_Å": [1.94, 1.941], "ωB97M-V_bond_orders": [0.37, 0.36]}, {"donor": "OH", "B3LYP-D4_lengths_Å": [1.741, 1.741, 1.752, 1.752], "ωB97M-V_bond_orders": [0.59, 0.59, 0.59, 0.59]}], "ωB97M-V_charges_e": {"Si": 1.82, "C₂O₄": -1.47, "OH, on average": -0.59}, "most_positive_proton": {"on": "O", "ωB97M-V_charge_e": 0.383, "B3LYP-D4_bond_length_Å": 0.966}, "ωB97M-V_levels_eV": {"highest filled": -9.755, "lowest empty": 0.933}, "ωB97M-V_dipole_D": 5.94, "ωB97M-V_SMD_solvation_energy_kJ_per_mol": -828.7, "CCSD_T1_diagnostic": 0.0157, "B3LYP-D4_zero_point_energy_kJ_per_mol": 218.4, "symmetry_number": 2, "searched": {"relaxations by the learned potential": 660, "constitutions ranked by DFT": 33, "forms that DFT began to relax": 10}, "other_forms": [{"form": "[SiO(C₂O₄)(OH)₂]²⁻", "spin": "singlet", "shape": "tetrahedral", "donors": {"carboxyl O of C₂O₄": 1, "OH": 2, "O": 1}, "free_energy_above_it_with_no_outer_waters_kJ_per_mol": {"ωB97M-V": 12.6, "PBE0-D3(BJ)": 3.8, "r²SCAN-D4": 8.9, "LC-ωPBE-D3(BJ)": 11.4}}], "its_clusters_with_outer_waters": [{"hydrogen_bonds_given_to_the_outer_waters": 2, "hydrogen_bonds_taken_from_them": 9, "ωB97M-V_charge_on_them_e": -0.56, "B3LYP-D4_bonds_to_the_centre_Å": {"carboxyl O of C₂O₄": [1.9, 1.94], "OH": [1.734, 1.739, 1.75, 1.757]}, "ωB97M-V_chemical_potential_less_that_with_no_outer_waters_kJ_per_mol": -20.1}]}, {"species": "C₂H₂O₄", "spin": "singlet", "the_ligands'_movable_protons_are_on": {"carboxyl O": 2}, "most_positive_proton": {"on": "O", "ωB97M-V_charge_e": 0.444, "B3LYP-D4_bond_length_Å": 0.978}, "ωB97M-V_most_negative_donor's_charge_e": -0.55, "ωB97M-V_levels_eV": {"highest filled": -10.83, "lowest empty": 0.26}, "ωB97M-V_dipole_D": 4.28, "ωB97M-V_SMD_solvation_energy_kJ_per_mol": -45.9, "CCSD_T1_diagnostic": 0.0162, "B3LYP-D4_zero_point_energy_kJ_per_mol": 126.8, "symmetry_number": 1, "searched": {"relaxations by the learned potential": 176, "constitutions ranked by DFT": 1, "forms that DFT began to relax": 4}, "its_clusters_with_outer_waters": [{"hydrogen_bonds_given_to_the_outer_waters": 2, "hydrogen_bonds_taken_from_them": 3, "ωB97M-V_charge_on_them_e": 0.19, "ωB97M-V_chemical_potential_less_that_with_no_outer_waters_kJ_per_mol": -1.9}, {"hydrogen_bonds_given_to_the_outer_waters": 2, "hydrogen_bonds_taken_from_them": 2, "ωB97M-V_charge_on_them_e": 0.16, "ωB97M-V_chemical_potential_less_that_with_no_outer_waters_kJ_per_mol": -6.9}, {"hydrogen_bonds_given_to_the_outer_waters": 2, "hydrogen_bonds_taken_from_them": 4, "ωB97M-V_charge_on_them_e": 0.23, "ωB97M-V_chemical_potential_less_that_with_no_outer_waters_kJ_per_mol": -8.8}]}, {"species": "[Si(C₂O₄)₂(OH)₂]²⁻", "spin": "singlet", "coordination_number": 6, "shape": "octahedral", "opposite_each_other": ["OH and carboxyl O of C₂O₄", "OH and carboxyl O of C₂O₄", "carboxyl O of C₂O₄ and carboxyl O of C₂O₄"], "bonds_to_the_centre": [{"donor": "carboxyl O of C₂O₄", "B3LYP-D4_lengths_Å": [1.833, 1.835, 1.854, 1.873], "ωB97M-V_bond_orders": [0.44, 0.44, 0.43, 0.43]}, {"donor": "OH", "B3LYP-D4_lengths_Å": [1.699, 1.703], "ωB97M-V_bond_orders": [0.64, 0.64]}], "ωB97M-V_charges_e": {"Si": 1.84, "C₂O₄, on average": -1.37, "OH, on average": -0.55}, "most_positive_proton": {"on": "O", "ωB97M-V_charge_e": 0.396, "B3LYP-D4_bond_length_Å": 0.966}, "ωB97M-V_levels_eV": {"highest filled": -10.077, "lowest empty": 0.859}, "ωB97M-V_dipole_D": 5.42, "ωB97M-V_SMD_solvation_energy_kJ_per_mol": -718.4, "CCSD_T1_diagnostic": 0.0166, "B3LYP-D4_zero_point_energy_kJ_per_mol": 221.6, "symmetry_number": 1.0, "searched": {"relaxations by the learned potential": 308, "constitutions ranked by DFT": 18, "forms that DFT began to relax": 9}, "B3LYP-D4_harmonic_wavenumbers_cm⁻¹": "46 68 74 96 189 224 243 260 275 281 286 325 333 355 356 373 382 432 477 487 491 596 604 619 624 725 737 802 814 851 851 917 920 927 934 1296 1314 1389 1415 1734 1736 1750 1769 3827 3835", "B3LYP-D4_atoms_Å": "Si 0.000 0.000 0.000; O 1.355 0.785 0.958; C 2.523 0.232 0.884; O 3.543 0.628 1.427; C 2.482 -1.037 -0.006; O 1.294 -1.240 -0.473; O 3.468 -1.730 -0.213; O -1.203 -1.144 -0.778; C -1.682 -2.096 -0.044; O -2.493 -2.939 -0.398; C -1.099 -2.043 1.392; O -0.276 -1.055 1.523; O -1.409 -2.847 2.260; O 0.311 0.812 -1.460; O -1.154 1.134 0.532; H -0.196 1.632 -1.537; H -1.465 1.007 1.438", "its_clusters_with_outer_waters": [{"hydrogen_bonds_given_to_the_outer_waters": 2, "hydrogen_bonds_taken_from_them": 9, "ωB97M-V_charge_on_them_e": -0.42, "B3LYP-D4_bonds_to_the_centre_Å": {"carboxyl O of C₂O₄": [1.803, 1.805, 1.856, 1.894], "OH": [1.703, 1.713]}, "ωB97M-V_chemical_potential_less_that_with_no_outer_waters_kJ_per_mol": -6.2}], "the_first_cluster's_B3LYP-D4_atoms_Å": "Si 0.000 0.000 0.000; O 1.511 0.884 0.442; C 2.642 0.355 0.094; O 3.747 0.812 0.331; C 2.406 -0.973 -0.666; O 1.151 -1.225 -0.788; O 3.321 -1.677 -1.082; O -1.329 -1.177 -0.312; C -1.500 -2.148 0.526; O -2.289 -3.071 0.389; C -0.549 -2.012 1.738; O 0.261 -1.021 1.574; O -0.596 -2.768 2.699; O -0.199 0.714 -1.545; O -0.978 1.099 0.860; H -0.778 1.502 -1.546; H -0.553 1.511 1.655; O -2.082 -3.351 -2.552; H -2.297 -3.251 -1.606; H -1.774 -2.459 -2.845; O 2.532 -0.986 3.273; H 1.813 -0.999 2.610; H 2.101 -1.401 4.053; O -1.966 2.897 -0.907; H -2.882 2.666 -1.119; H -1.736 2.338 -0.124; O -1.083 -0.968 -3.524; H -0.782 -0.353 -2.809; H -1.736 -0.462 -4.030; O 0.171 -4.887 -2.787; H -0.641 -4.326 -2.690; H 0.325 -4.933 -3.743; O 2.013 1.284 -3.088; H 1.218 1.074 -2.544; H 2.368 0.419 -3.340; O 0.136 2.210 3.079; H 1.119 2.091 3.113; H -0.004 3.168 3.117; O 0.856 -2.331 5.059; H 0.298 -2.475 4.261; H 0.334 -1.739 5.623; O -3.282 0.111 2.003; H -2.464 0.480 1.591; H -3.291 0.481 2.897; O 2.851 1.725 3.227; H 2.781 0.742 3.330; H 3.235 1.831 2.341; O 2.583 -4.425 -1.465; H 2.778 -3.469 -1.406; H 1.714 -4.490 -1.922; O 6.089 -1.166 -1.008; H 5.116 -1.295 -1.003; H 6.430 -1.920 -1.511"}], "run_times": ["a search by a learned potential (OrbMol-v2, with a cheap continuum), with single points by B3LYP-D4 in C-PCM water in PySCF (18 atoms): 147 s on 16 vCPUs (Intel Xeon).", "relaxation of the likeliest forms by B3LYP-D4 in C-PCM water, in PySCF, 3 runs (15 to 20 atoms): 140 to 616 s each on 8 vCPUs (AMD EPYC).", "a search by a learned potential (OrbMol-v2, with a cheap continuum), with single points and forces by B3LYP-D4 in C-PCM water in PySCF, 3 runs (18 to 23 atoms): 227 to 512 s each on 16 vCPUs (AMD EPYC, Intel Xeon).", "a search by a learned potential (OrbMol-v2, with a cheap continuum), with single points by B3LYP-D4 in C-PCM water in PySCF, 2 runs (3 to 8 atoms): 18 to 63 s each on 8 vCPUs (AMD EPYC).", "relaxation of the likeliest forms by B3LYP-D4 in C-PCM water, in PySCF, 2 runs (3 to 8 atoms): 17 to 76 s each on 4 vCPUs (AMD EPYC).", "vibrations by B3LYP-D4 in C-PCM water, in PySCF, 2 runs (3 to 8 atoms): 5 to 92 s each on 4 vCPUs (AMD EPYC).", "def2-TZVPD single points in PySCF, in four functionals in SMD water, and in ωB97M-V also in C-PCM and a vacuum, 10 runs (3 to 17 atoms): 11 to 909 s each on 4 vCPUs (AMD EPYC).", "vibrations by B3LYP-D4 in C-PCM water, in PySCF, 3 runs (12 to 17 atoms): 118 to 457 s each on 16 vCPUs (AMD EPYC, Intel Xeon).", "a search of outer waters by a learned potential (OrbMol-v2, with a cheap continuum), 5 runs (44 to 53 atoms): 692 to 1,069 s each on 32 vCPUs (AMD EPYC, Intel Xeon).", "relaxation with outer waters by B3LYP-D4 in C-PCM water, in PySCF, 5 runs (44 to 53 atoms): 292 to 1,306 s each on 16 vCPUs (AMD EPYC, Intel Xeon).", "vibrations with outer waters by B3LYP-D4 in C-PCM water, in PySCF, 8 runs (44 to 53 atoms): 1,257 to 2,005 s each on 32 vCPUs (AMD EPYC, Intel Xeon).", "def2-TZVPD single points in PySCF, in three functionals in SMD water, 2 runs (51 to 53 atoms): 712 to 1,002 s each on 32 vCPUs (AMD EPYC).", "def2-TZVPD single points in PySCF, in three functionals in SMD water, 3 runs (44 atoms): 649 to 722 s each on 16 vCPUs (AMD EPYC, Intel Xeon)."]}